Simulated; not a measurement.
{"material": "amorphous Zr₀.₇Zn₀.₃O₁.₂₄N₀.₃₁ on 4H-SiC", "family": "amorphous insulators on GaN and silicon carbide", "design": {"channel": "4H-SiC", "host": "Zr", "guest": "Zn", "share": 0.3, "nitrogen": 0.2}, "what": "one periodic stack of amorphous Zr₀.₇Zn₀.₃O₁.₂₄N₀.₃₁ and 4H-SiC(0001), with two interfaces", "formula": "Zn12Zr28C120H24N14O59Si120", "method": "Quenched from the melt with the learned potential PET-MAD, and partly relaxed in r²SCAN with the channel's inner planes held. The barriers use this stack's line-up, HSE06 edges for the channel, and dielectric-dependent PBE0 edges for the vibrating glass. The channel is two mirrored halves, whose backs are capped with hydrogen and face each other across a gap.", "check_against_measurements": {"summary": "Barriers for holes were compared with 18 photoemission values from three groups, mostly of simple oxides on GaN. A change of insulator within one group's values was 0.63 eV off, against 1.03 eV for predicting no change, but among the metal oxides alone it was hardly better than predicting no change. Barriers for electrons failed the same check (1.6 eV off, no better than no change), and oxynitrides, the interface's own dipole and the other properties are unchecked.", "properties": {"barrier for holes": {"bar": "missed, with an error in a change of 0.63 eV, where 0.5 was allowed and predicting no change gives 1.03", "least_change_taken_as_resolved": "0.65 eV"}}, "failed": {"barrier for electrons": "an error in a change of 1.63 eV, against a bar of 0.50 and 1.60 for predicting no change"}}, "known_limit": "Against 12 measured cases on GaN and SiC, ten of this method's conduction edges were within about 0.8 eV, as often high as low. MgO's was about 3 eV too low, and that of an oxide of Al and Ti 1.5 eV too high. So a change in the barrier for electrons between insulators was no better than predicting none.", "caveats": ["By our own rule, a cell is partly crystallised if its cations' strongest Bragg peak is over half a perfect crystal's. Glassy ones have 0.15 to 0.4 of it, and some lie between.", "The hybrid's gaps of these glasses can miss those of real films by about 2 eV either way. Silica's is 9.9 eV against a measured 8.9 (Afanas'ev and Stesmans, 2000), and MgO's barriers on GaN are 2.3 eV for holes and 0.1 for electrons, against a measured 1.2 and 2.8 (Supardan and colleagues, 2019)."], "quench_ps": 13.8, "partly_crystallised": false, "strongest_bragg_peak_of_the_cations": 0.261, "barriers_ev": {"electrons": -0.189, "holes": 1.203}, "r2scan_gap_at_one_k_point_ev": 2.423, "largest_force_left_ev_angstrom": 0.132, "structure_from_learned_potential": {"lattice_angstrom": [[9.228, 5.328, 0.0], [-9.228, 5.328, 0.0], [0.0, 0.0, 44.017]], "sites_fractional": [["Si", 0.999, 0.5015, 0.6253], ["Si", 0.1713, 0.8406, 0.6226], ["Si", 0.0011, 0.0039, 0.622], ["Si", 0.1687, 0.3384, 0.624], ["Si", 0.3357, 0.6715, 0.6227], ["Si", 0.3347, 0.1722, 0.6214], ["Si", 0.5046, 0.5057, 0.6223], ["Si", 0.6691, 0.8392, 0.6226], ["Si", 0.5006, 0.0034, 0.6223], ["Si", 0.6651, 0.3345, 0.6222], ["Si", 0.837, 0.6697, 0.6238], ["Si", 0.8356, 0.1714, 0.6218], ["C", 0.1664, 0.6692, 0.61], ["C", 0.3358, 0.0049, 0.6078], ["C", 0.167, 0.1712, 0.6087], ["C", 0.3349, 0.5036, 0.6089], ["C", 0.5019, 0.8372, 0.6083], ["C", 0.5012, 0.3373, 0.6078], ["C", 0.6713, 0.6728, 0.6089], ["C", 0.8349, 0.0035, 0.6081], ["C", 0.6673, 0.1689, 0.6084], ["C", 0.8344, 0.5017, 0.609], ["C", 0.0026, 0.8372, 0.6086], ["C", 0.003, 0.3387, 0.6092], ["Si", 0.1659, 0.6666, 0.5661], ["Si", 0.3336, 0.0007, 0.5651], ["Si", 0.1665, 0.1676, 0.5655], ["Si", 0.3332, 0.5004, 0.5657], ["Si", 0.5003, 0.8338, 0.5654], ["Si", 0.5003, 0.3341, 0.5652], ["Si", 0.6677, 0.6678, 0.5657], ["Si", 0.8334, 0.0002, 0.5652], ["Si", 0.6666, 0.167, 0.5654], ["Si", 0.8338, 0.5003, 0.5659], ["Si", 0.0002, 0.8337, 0.5656], ["Si", 0.0008, 0.3348, 0.5659], ["C", 0.1667, 0.5, 0.5512], ["C", 0.3333, 0.8333, 0.5512], ["C", 0.1667, 1.0, 0.5512], ["C", 0.3333, 0.3333, 0.5512], ["C", 0.5, 0.6667, 0.5512], ["C", 0.5, 0.1667, 0.5512], ["C", 0.6667, 0.5, 0.5512], ["C", 0.8333, 0.8333, 0.5512], ["C", 0.6667, 1.0, 0.5512], ["C", 0.8333, 0.3333, 0.5512], ["C", 0.0, 0.6667, 0.5512], ["C", 0.0, 0.1667, 0.5512], ["Si", 0.1667, 0.5, 0.5082], ["Si", 0.3333, 0.8333, 0.5082], ["Si", 0.1667, 1.0, 0.5082], ["Si", 0.3333, 0.3333, 0.5082], ["Si", 0.5, 0.6667, 0.5082], ["Si", 0.5, 0.1667, 0.5082], ["Si", 0.6667, 0.5, 0.5082], ["Si", 0.8333, 0.8333, 0.5082], ["Si", 0.6667, 1.0, 0.5082], ["Si", 0.8333, 0.3333, 0.5082], ["Si", 0.0, 0.6667, 0.5082], ["Si", 0.0, 0.1667, 0.5082], ["C", 0.1667, 0.6667, 0.4939], ["C", 0.3333, 0.0, 0.4939], ["C", 0.1667, 0.1667, 0.4939], ["C", 0.3333, 0.5, 0.4939], ["C", 0.5, 0.8333, 0.4939], ["C", 0.5, 0.3333, 0.4939], ["C", 0.6667, 0.6667, 0.4939], ["C", 0.8333, 0.0, 0.4939], ["C", 0.6667, 0.1667, 0.4939], ["C", 0.8333, 0.5, 0.4939], ["C", 0.0, 0.8333, 0.4939], ["C", 0.0, 0.3333, 0.4939], ["Si", 0.1667, 0.6667, 0.451], ["Si", 0.3333, 0.0, 0.451], ["Si", 0.1667, 0.1667, 0.451], ["Si", 0.3333, 0.5, 0.451], ["Si", 0.5, 0.8333, 0.451], ["Si", 0.5, 0.3333, 0.451], ["Si", 0.6667, 0.6667, 0.451], ["Si", 0.8333, 0.0, 0.451], ["Si", 0.6667, 0.1667, 0.451], ["Si", 0.8333, 0.5, 0.451], ["Si", 0.0, 0.8333, 0.451], ["Si", 0.0, 0.3333, 0.451], ["C", 1.0, 0.5, 0.4368], ["C", 0.1667, 0.8333, 0.4368], ["C", 0.0, 0.0, 0.4368], ["C", 0.1667, 0.3333, 0.4368], ["C", 0.3333, 0.6667, 0.4368], ["C", 0.3333, 0.1667, 0.4368], ["C", 0.5, 0.5, 0.4368], ["C", 0.6667, 0.8333, 0.4368], ["C", 0.5, 1.0, 0.4368], ["C", 0.6667, 0.3333, 0.4368], ["C", 0.8333, 0.6667, 0.4368], ["C", 0.8333, 0.1667, 0.4368], ["Si", 1.0, 0.5, 0.3938], ["Si", 0.1667, 0.8333, 0.3938], ["Si", 0.0, 0.0, 0.3938], ["Si", 0.1667, 0.3333, 0.3938], ["Si", 0.3333, 0.6667, 0.3938], ["Si", 0.3333, 0.1667, 0.3938], ["Si", 0.5, 0.5, 0.3938], ["Si", 0.6667, 0.8333, 0.3938], ["Si", 0.5, 1.0, 0.3938], ["Si", 0.6667, 0.3333, 0.3938], ["Si", 0.8333, 0.6667, 0.3938], ["Si", 0.8333, 0.1667, 0.3938], ["C", 0.1667, 0.6667, 0.3794], ["C", 0.3333, 0.0, 0.3794], ["C", 0.1667, 0.1667, 0.3794], ["C", 0.3333, 0.5, 0.3794], ["C", 0.5, 0.8333, 0.3794], ["C", 0.5, 0.3333, 0.3794], ["C", 0.6667, 0.6667, 0.3794], ["C", 0.8333, 0.0, 0.3794], ["C", 0.6667, 0.1667, 0.3794], ["C", 0.8333, 0.5, 0.3794], ["C", 0.0, 0.8333, 0.3794], ["C", 0.0, 0.3333, 0.3794], ["H", 0.1667, 0.6667, 0.3551], ["H", 0.3333, 0.0, 0.3551], ["H", 0.1667, 0.1667, 0.3551], ["H", 0.3333, 0.5, 0.3551], ["H", 0.5, 0.8333, 0.3551], ["H", 0.5, 0.3333, 0.3551], ["H", 0.6667, 0.6667, 0.3551], ["H", 0.8333, 0.0, 0.3551], ["H", 0.6667, 0.1667, 0.3551], ["H", 0.8333, 0.5, 0.3551], ["H", 0.0, 0.8333, 0.3551], ["H", 0.0, 0.3333, 0.3551], ["Si", 0.0017, 0.4998, 0.0022], ["Si", 0.1664, 0.8318, 0.9988], ["Si", 0.0004, 0.9966, 0.9976], ["Si", 0.1639, 0.3273, 0.9995], ["Si", 0.3324, 0.6643, 0.9998], ["Si", 0.3373, 0.1707, 0.9981], ["Si", 0.503, 0.503, 0.0006], ["Si", 0.6634, 0.8364, 0.9965], ["Si", 0.4946, 0.0009, 0.0016], ["Si", 0.6701, 0.3356, 0.0008], ["Si", 0.8352, 0.6664, 0.9995], ["Si", 0.8323, 0.1668, 0.0004], ["C", 0.1689, 0.6671, 0.0143], ["C", 0.3297, 0.0016, 0.014], ["C", 0.1673, 0.164, 0.013], ["C", 0.332, 0.497, 0.0135], ["C", 0.4979, 0.8329, 0.0136], ["C", 0.5027, 0.3357, 0.014], ["C", 0.6683, 0.6711, 0.0129], ["C", 0.8328, 0.9991, 0.0125], ["C", 0.6665, 0.167, 0.0145], ["C", 0.8347, 0.5007, 0.0149], ["C", 0.0004, 0.8324, 0.0139], ["C", 0.9997, 0.3308, 0.0147], ["Si", 0.1675, 0.6674, 0.0572], ["Si", 0.3319, 0.0003, 0.057], ["Si", 0.1667, 0.1657, 0.0565], ["Si", 0.3329, 0.4993, 0.057], ["Si", 0.4998, 0.833, 0.0568], ["Si", 0.5003, 0.3336, 0.0571], ["Si", 0.6674, 0.6683, 0.0565], ["Si", 0.8331, 0.9993, 0.0563], ["Si", 0.6669, 0.1668, 0.0574], ["Si", 0.8334, 0.5004, 0.0576], ["Si", 0.0002, 0.8336, 0.0567], ["Si", 0.9999, 0.3324, 0.0575], ["C", 0.1667, 0.5, 0.0714], ["C", 0.3333, 0.8333, 0.0714], ["C", 0.1667, 1.0, 0.0714], ["C", 0.3333, 0.3333, 0.0714], ["C", 0.5, 0.6667, 0.0714], ["C", 0.5, 0.1667, 0.0714], ["C", 0.6667, 0.5, 0.0714], ["C", 0.8333, 0.8333, 0.0714], ["C", 0.6667, 1.0, 0.0714], ["C", 0.8333, 0.3333, 0.0714], ["C", 0.0, 0.6667, 0.0714], ["C", 0.0, 0.1667, 0.0714], ["Si", 0.1667, 0.5, 0.1144], ["Si", 0.3333, 0.8333, 0.1144], ["Si", 0.1667, 1.0, 0.1144], ["Si", 0.3333, 0.3333, 0.1144], ["Si", 0.5, 0.6667, 0.1144], ["Si", 0.5, 0.1667, 0.1144], ["Si", 0.6667, 0.5, 0.1144], ["Si", 0.8333, 0.8333, 0.1144], ["Si", 0.6667, 1.0, 0.1144], ["Si", 0.8333, 0.3333, 0.1144], ["Si", 0.0, 0.6667, 0.1144], ["Si", 0.0, 0.1667, 0.1144], ["C", 0.1667, 0.6667, 0.1287], ["C", 0.3333, 0.0, 0.1287], ["C", 0.1667, 0.1667, 0.1287], ["C", 0.3333, 0.5, 0.1287], ["C", 0.5, 0.8333, 0.1287], ["C", 0.5, 0.3333, 0.1287], ["C", 0.6667, 0.6667, 0.1287], ["C", 0.8333, 0.0, 0.1287], ["C", 0.6667, 0.1667, 0.1287], ["C", 0.8333, 0.5, 0.1287], ["C", 0.0, 0.8333, 0.1287], ["C", 0.0, 0.3333, 0.1287], ["Si", 0.1667, 0.6667, 0.1716], ["Si", 0.3333, 0.0, 0.1716], ["Si", 0.1667, 0.1667, 0.1716], ["Si", 0.3333, 0.5, 0.1716], ["Si", 0.5, 0.8333, 0.1716], ["Si", 0.5, 0.3333, 0.1716], ["Si", 0.6667, 0.6667, 0.1716], ["Si", 0.8333, 0.0, 0.1716], ["Si", 0.6667, 0.1667, 0.1716], ["Si", 0.8333, 0.5, 0.1716], ["Si", 0.0, 0.8333, 0.1716], ["Si", 0.0, 0.3333, 0.1716], ["C", 1.0, 0.5, 0.1858], ["C", 0.1667, 0.8333, 0.1858], ["C", 0.0, 0.0, 0.1858], ["C", 0.1667, 0.3333, 0.1858], ["C", 0.3333, 0.6667, 0.1858], ["C", 0.3333, 0.1667, 0.1858], ["C", 0.5, 0.5, 0.1858], ["C", 0.6667, 0.8333, 0.1858], ["C", 0.5, 1.0, 0.1858], ["C", 0.6667, 0.3333, 0.1858], ["C", 0.8333, 0.6667, 0.1858], ["C", 0.8333, 0.1667, 0.1858], ["Si", 1.0, 0.5, 0.2288], ["Si", 0.1667, 0.8333, 0.2288], ["Si", 0.0, 0.0, 0.2288], ["Si", 0.1667, 0.3333, 0.2288], ["Si", 0.3333, 0.6667, 0.2288], ["Si", 0.3333, 0.1667, 0.2288], ["Si", 0.5, 0.5, 0.2288], ["Si", 0.6667, 0.8333, 0.2288], ["Si", 0.5, 1.0, 0.2288], ["Si", 0.6667, 0.3333, 0.2288], ["Si", 0.8333, 0.6667, 0.2288], ["Si", 0.8333, 0.1667, 0.2288], ["C", 0.1667, 0.6667, 0.2431], ["C", 0.3333, 0.0, 0.2431], ["C", 0.1667, 0.1667, 0.2431], ["C", 0.3333, 0.5, 0.2431], ["C", 0.5, 0.8333, 0.2431], ["C", 0.5, 0.3333, 0.2431], ["C", 0.6667, 0.6667, 0.2431], ["C", 0.8333, 0.0, 0.2431], ["C", 0.6667, 0.1667, 0.2431], ["C", 0.8333, 0.5, 0.2431], ["C", 0.0, 0.8333, 0.2431], ["C", 0.0, 0.3333, 0.2431], ["H", 0.1667, 0.6667, 0.2674], ["H", 0.3333, 0.0, 0.2674], ["H", 0.1667, 0.1667, 0.2674], ["H", 0.3333, 0.5, 0.2674], ["H", 0.5, 0.8333, 0.2674], ["H", 0.5, 0.3333, 0.2674], ["H", 0.6667, 0.6667, 0.2674], ["H", 0.8333, 0.0, 0.2674], ["H", 0.6667, 0.1667, 0.2674], ["H", 0.8333, 0.5, 0.2674], ["H", 0.0, 0.8333, 0.2674], ["H", 0.0, 0.3333, 0.2674], ["O", 0.1475, 0.3134, 0.962], ["O", 0.5846, 0.7312, 0.885], ["Zr", 0.8377, 0.2474, 0.8144], ["Zn", 0.6493, 0.6498, 0.6891], ["N", 0.7091, 0.8781, 0.8327], ["N", 0.8516, 0.3667, 0.7236], ["Zr", 0.9601, 0.5195, 0.7611], ["Zr", 0.4428, 0.0723, 0.8161], ["Zr", 0.2382, 0.7643, 0.8972], ["Zn", 0.3528, 0.5021, 0.6831], ["Zn", 0.2012, 0.2621, 0.8139], ["O", 0.3121, 0.6145, 0.903], ["Zr", 0.8009, 0.4729, 0.6877], ["O", 0.3374, 0.3606, 0.7159], ["O", 0.7835, 0.5348, 0.8494], ["N", 0.6387, 0.8421, 0.957], ["O", 0.024, 0.6226, 0.9109], ["N", 0.164, 0.7171, 0.8533], ["O", 0.1612, 0.8227, 0.9619], ["O", 0.3659, 0.2007, 0.9609], ["O", 0.8873, 0.3553, 0.856], ["Zr", 0.9961, 0.8173, 0.9353], ["O", 0.3351, 0.1739, 0.6587], ["O", 0.6775, 0.0707, 0.7834], ["Zn", 0.9695, 0.5702, 0.8651], ["Zn", 0.0761, 0.1405, 0.7528], ["Zn", 0.3981, 0.267, 0.7515], ["O", 0.7179, 0.4554, 0.9073], ["O", 0.2209, 0.5012, 0.8459], ["N", 0.0113, 0.3467, 0.9105], ["O", 0.5641, 0.5631, 0.836], ["N", 0.2405, 0.2931, 0.7726], ["O", 0.5108, 0.5115, 0.9623], ["Zr", 0.584, 0.8511, 0.7965], ["Zr", 0.6658, 0.3134, 0.871], ["Zn", 0.0356, 0.3835, 0.7042], ["O", 0.5117, 0.5124, 0.659], ["O", 0.3468, 0.6802, 0.6599], ["N", 0.4831, 0.6615, 0.7142], ["Zr", 0.017, 0.8421, 0.6877], ["Zr", 0.845, 0.0381, 0.6903], ["Zn", 0.922, 0.9801, 0.8105], ["N", 0.1533, 0.5115, 0.7382], ["O", 0.6702, 0.8537, 0.6608], ["O", 0.7509, 0.3409, 0.7806], ["O", 0.8261, 0.1695, 0.9617], ["O", 0.0824, 0.1424, 0.893], ["N", 0.8464, 0.67, 0.6628], ["Zr", 0.765, 0.7228, 0.8609], ["Zr", 0.0638, 0.3053, 0.8674], ["O", 0.4901, 0.9989, 0.6598], ["O", 0.3869, 0.6468, 0.7887], ["Zr", 0.6564, 0.4775, 0.8041], ["O", 0.1748, 0.3432, 0.6618], ["O", 0.8541, 0.8652, 0.71], ["O", 0.7, 0.2131, 0.9089], ["O", 0.8402, 0.1679, 0.6587], ["Zr", 0.9829, 0.146, 0.9323], ["Zr", 0.2558, 0.1189, 0.8792], ["O", 0.525, 0.2104, 0.7217], ["Zr", 0.4967, 0.8273, 0.6915], ["O", 0.0034, 0.4922, 0.9653], ["O", 0.0182, 0.4589, 0.8], ["N", 0.193, 0.0255, 0.7136], ["Zr", 0.4082, 0.5297, 0.8666], ["Zr", 0.2214, 0.6477, 0.8129], ["Zn", 0.1163, 0.8558, 0.8386], ["O", 0.8435, 0.6623, 0.9623], ["O", 0.9852, 0.4916, 0.6632], ["O", 0.3761, 0.0733, 0.7733], ["Zr", 0.4948, 0.6624, 0.9325], ["Zr", 0.5219, 0.3524, 0.9341], ["O", 0.8464, 0.6181, 0.7812], ["O", 0.4903, 0.0141, 0.9648], ["O", 0.4186, 0.8677, 0.8201], ["O", 0.4766, 0.9075, 0.9011], ["Zr", 0.8654, 0.4094, 0.9299], ["O", 0.0108, 0.1862, 0.7145], ["N", 0.9994, 0.9923, 0.9583], ["O", 0.1808, 0.8623, 0.66], ["O", 0.1872, 0.9278, 0.9025], ["O", 0.9369, 0.8378, 0.835], ["O", 0.3304, 0.6473, 0.9618], ["O", 0.3607, 0.8839, 0.715], ["O", 0.6433, 0.1197, 0.8452], ["Zr", 0.3817, 0.066, 0.6909], ["O", 0.1547, 0.7367, 0.7784], ["O", 0.6694, 0.7815, 0.7661], ["N", 0.9814, 0.1827, 0.8256], ["O", 0.5581, 0.2896, 0.8285], ["O", 0.869, 0.7809, 0.8989], ["Zn", 0.1959, 0.2003, 0.6911], ["O", 0.4619, 0.2282, 0.8933], ["Zr", 0.3491, 0.5035, 0.7506], ["Zr", 0.6442, 0.9497, 0.8697], ["Zn", 0.2239, 0.6997, 0.7264], ["O", 0.6726, 0.0228, 0.7144], ["O", 0.7899, 0.0271, 0.9025], ["Zr", 0.6801, 0.1899, 0.7425], ["O", 0.6798, 0.3455, 0.9629], ["O", 0.2769, 0.3094, 0.8567], ["O", 0.6582, 0.3293, 0.6595], ["O", 0.5345, 0.4651, 0.7706], ["O", 0.4496, 0.4658, 0.9072], ["O", 0.7308, 0.5676, 0.7187], ["O", 0.025, 0.7269, 0.7267], ["Zn", 0.1642, 0.4841, 0.9387], ["Zr", 0.8128, 0.7424, 0.7499], ["N", 0.9988, 0.9432, 0.7704], ["Zr", 0.6308, 0.0236, 0.9359], ["Zr", 0.1694, 0.9232, 0.7563], ["N", 0.2689, 0.0509, 0.8373], ["O", 0.9965, 0.004, 0.6601]]}, "structure_after_r2scan": {"lattice_angstrom": [[9.228, 5.328, 0.0], [-9.228, 5.328, 0.0], [0.0, 0.0, 44.017]], "sites_fractional": [["Si", 0.9979, 0.4996, 0.6249], ["Si", 0.17, 0.8381, 0.6225], ["Si", 0.9998, 0.0015, 0.622], ["Si", 0.1674, 0.3357, 0.6241], ["Si", 0.3338, 0.6683, 0.623], ["Si", 0.3337, 0.1695, 0.6215], ["Si", 0.5028, 0.5026, 0.6222], ["Si", 0.6673, 0.8365, 0.6226], ["Si", 0.4995, 0.0006, 0.6223], ["Si", 0.6639, 0.3318, 0.6221], ["Si", 0.8346, 0.6663, 0.6239], ["Si", 0.8348, 0.1694, 0.6222], ["C", 0.1656, 0.6675, 0.6099], ["C", 0.3349, 0.0027, 0.6078], ["C", 0.1661, 0.1688, 0.6088], ["C", 0.3336, 0.5013, 0.6089], ["C", 0.5002, 0.8344, 0.6084], ["C", 0.5, 0.3349, 0.6078], ["C", 0.6695, 0.6704, 0.6089], ["C", 0.8337, 0.0015, 0.6082], ["C", 0.6666, 0.1666, 0.6085], ["C", 0.8329, 0.4994, 0.6088], ["C", 0.0012, 0.8348, 0.6087], ["C", 0.0018, 0.3364, 0.6092], ["Si", 0.1659, 0.6663, 0.5661], ["Si", 0.3336, 0.0004, 0.5652], ["Si", 0.1664, 0.1672, 0.5655], ["Si", 0.333, 0.4999, 0.5658], ["Si", 0.5, 0.8333, 0.5655], ["Si", 0.5, 0.3336, 0.5652], ["Si", 0.6675, 0.6675, 0.5657], ["Si", 0.8332, 0.9999, 0.5653], ["Si", 0.6665, 0.1665, 0.5655], ["Si", 0.8334, 0.4998, 0.5658], ["Si", 0.9999, 0.8332, 0.5656], ["Si", 0.0006, 0.3343, 0.5659], ["C", 0.1667, 0.5, 0.5512], ["C", 0.3333, 0.8333, 0.5512], ["C", 0.1667, 1.0, 0.5512], ["C", 0.3333, 0.3333, 0.5512], ["C", 0.5, 0.6667, 0.5512], ["C", 0.5, 0.1667, 0.5512], ["C", 0.6667, 0.5, 0.5512], ["C", 0.8333, 0.8333, 0.5512], ["C", 0.6667, 1.0, 0.5512], ["C", 0.8333, 0.3333, 0.5512], ["C", 0.0, 0.6667, 0.5512], ["C", 0.0, 0.1667, 0.5512], ["Si", 0.1667, 0.5, 0.5082], ["Si", 0.3333, 0.8333, 0.5082], ["Si", 0.1667, 1.0, 0.5082], ["Si", 0.3333, 0.3333, 0.5082], ["Si", 0.5, 0.6667, 0.5082], ["Si", 0.5, 0.1667, 0.5082], ["Si", 0.6667, 0.5, 0.5082], ["Si", 0.8333, 0.8333, 0.5082], ["Si", 0.6667, 1.0, 0.5082], ["Si", 0.8333, 0.3333, 0.5082], ["Si", 0.0, 0.6667, 0.5082], ["Si", 0.0, 0.1667, 0.5082], ["C", 0.1667, 0.6667, 0.4939], ["C", 0.3333, 0.0, 0.4939], ["C", 0.1667, 0.1667, 0.4939], ["C", 0.3333, 0.5, 0.4939], ["C", 0.5, 0.8333, 0.4939], ["C", 0.5, 0.3333, 0.4939], ["C", 0.6667, 0.6667, 0.4939], ["C", 0.8333, 0.0, 0.4939], ["C", 0.6667, 0.1667, 0.4939], ["C", 0.8333, 0.5, 0.4939], ["C", 0.0, 0.8333, 0.4939], ["C", 0.0, 0.3333, 0.4939], ["Si", 0.1667, 0.6667, 0.451], ["Si", 0.3333, 0.0, 0.451], ["Si", 0.1667, 0.1667, 0.451], ["Si", 0.3333, 0.5, 0.451], ["Si", 0.5, 0.8333, 0.451], ["Si", 0.5, 0.3333, 0.451], ["Si", 0.6667, 0.6667, 0.451], ["Si", 0.8333, 0.0, 0.451], ["Si", 0.6667, 0.1667, 0.451], ["Si", 0.8333, 0.5, 0.451], ["Si", 0.0, 0.8333, 0.451], ["Si", 0.0, 0.3333, 0.451], ["C", 1.0, 0.5, 0.4368], ["C", 0.1667, 0.8333, 0.4368], ["C", 0.0, 0.0, 0.4368], ["C", 0.1667, 0.3333, 0.4368], ["C", 0.3333, 0.6667, 0.4368], ["C", 0.3333, 0.1667, 0.4368], ["C", 0.5, 0.5, 0.4368], ["C", 0.6667, 0.8333, 0.4368], ["C", 0.5, 1.0, 0.4368], ["C", 0.6667, 0.3333, 0.4368], ["C", 0.8333, 0.6667, 0.4368], ["C", 0.8333, 0.1667, 0.4368], ["Si", 1.0, 0.5, 0.3938], ["Si", 0.1667, 0.8333, 0.3938], ["Si", 0.0, 0.0, 0.3938], ["Si", 0.1667, 0.3333, 0.3938], ["Si", 0.3333, 0.6667, 0.3938], ["Si", 0.3333, 0.1667, 0.3938], ["Si", 0.5, 0.5, 0.3938], ["Si", 0.6667, 0.8333, 0.3938], ["Si", 0.5, 1.0, 0.3938], ["Si", 0.6667, 0.3333, 0.3938], ["Si", 0.8333, 0.6667, 0.3938], ["Si", 0.8333, 0.1667, 0.3938], ["C", 0.1667, 0.6667, 0.3794], ["C", 0.3333, 0.0, 0.3794], ["C", 0.1667, 0.1667, 0.3794], ["C", 0.3333, 0.5, 0.3794], ["C", 0.5, 0.8333, 0.3794], ["C", 0.5, 0.3333, 0.3794], ["C", 0.6667, 0.6667, 0.3794], ["C", 0.8333, 0.0, 0.3794], ["C", 0.6667, 0.1667, 0.3794], ["C", 0.8333, 0.5, 0.3794], ["C", 0.0, 0.8333, 0.3794], ["C", 0.0, 0.3333, 0.3794], ["H", 0.1667, 0.6667, 0.3551], ["H", 0.3333, 0.0, 0.3551], ["H", 0.1667, 0.1667, 0.3551], ["H", 0.3333, 0.5, 0.3551], ["H", 0.5, 0.8333, 0.3551], ["H", 0.5, 0.3333, 0.3551], ["H", 0.6667, 0.6667, 0.3551], ["H", 0.8333, 0.0, 0.3551], ["H", 0.6667, 0.1667, 0.3551], ["H", 0.8333, 0.5, 0.3551], ["H", 0.0, 0.8333, 0.3551], ["H", 0.0, 0.3333, 0.3551], ["Si", 0.0004, 0.4982, 0.002], ["Si", 0.1652, 0.8301, 0.9989], ["Si", 0.9994, 0.9951, 0.9981], ["Si", 0.1626, 0.3259, 0.9997], ["Si", 0.3313, 0.6626, 0.9998], ["Si", 0.3358, 0.1688, 0.9985], ["Si", 0.502, 0.5012, 0.0006], ["Si", 0.6619, 0.8341, 0.9967], ["Si", 0.4938, 0.9992, 0.0017], ["Si", 0.6689, 0.3341, 0.0009], ["Si", 0.8342, 0.6648, 0.9997], ["Si", 0.831, 0.1649, 0.0005], ["C", 0.1676, 0.6654, 0.0142], ["C", 0.3289, 0.9999, 0.0141], ["C", 0.1665, 0.163, 0.0133], ["C", 0.3313, 0.4956, 0.0135], ["C", 0.4966, 0.8315, 0.0137], ["C", 0.5018, 0.3344, 0.0141], ["C", 0.6675, 0.6693, 0.013], ["C", 0.8319, 0.9979, 0.0126], ["C", 0.6655, 0.1657, 0.0145], ["C", 0.8338, 0.4993, 0.0149], ["C", 0.9995, 0.831, 0.0141], ["C", 0.9986, 0.3298, 0.0147], ["Si", 0.1672, 0.6669, 0.0571], ["Si", 0.3316, 0.9999, 0.057], ["Si", 0.1666, 0.1655, 0.0566], ["Si", 0.3327, 0.4989, 0.0569], ["Si", 0.4994, 0.8326, 0.0568], ["Si", 0.5002, 0.3334, 0.0571], ["Si", 0.6672, 0.668, 0.0565], ["Si", 0.8327, 0.9989, 0.0563], ["Si", 0.6668, 0.1667, 0.0574], ["Si", 0.8333, 0.5001, 0.0575], ["Si", 0.0, 0.8332, 0.0568], ["Si", 0.9996, 0.3321, 0.0574], ["C", 0.1667, 0.5, 0.0714], ["C", 0.3333, 0.8333, 0.0714], ["C", 0.1667, 1.0, 0.0714], ["C", 0.3333, 0.3333, 0.0714], ["C", 0.5, 0.6667, 0.0714], ["C", 0.5, 0.1667, 0.0714], ["C", 0.6667, 0.5, 0.0714], ["C", 0.8333, 0.8333, 0.0714], ["C", 0.6667, 1.0, 0.0714], ["C", 0.8333, 0.3333, 0.0714], ["C", 0.0, 0.6667, 0.0714], ["C", 0.0, 0.1667, 0.0714], ["Si", 0.1667, 0.5, 0.1144], ["Si", 0.3333, 0.8333, 0.1144], ["Si", 0.1667, 1.0, 0.1144], ["Si", 0.3333, 0.3333, 0.1144], ["Si", 0.5, 0.6667, 0.1144], ["Si", 0.5, 0.1667, 0.1144], ["Si", 0.6667, 0.5, 0.1144], ["Si", 0.8333, 0.8333, 0.1144], ["Si", 0.6667, 1.0, 0.1144], ["Si", 0.8333, 0.3333, 0.1144], ["Si", 0.0, 0.6667, 0.1144], ["Si", 0.0, 0.1667, 0.1144], ["C", 0.1667, 0.6667, 0.1287], ["C", 0.3333, 0.0, 0.1287], ["C", 0.1667, 0.1667, 0.1287], ["C", 0.3333, 0.5, 0.1287], ["C", 0.5, 0.8333, 0.1287], ["C", 0.5, 0.3333, 0.1287], ["C", 0.6667, 0.6667, 0.1287], ["C", 0.8333, 0.0, 0.1287], ["C", 0.6667, 0.1667, 0.1287], ["C", 0.8333, 0.5, 0.1287], ["C", 0.0, 0.8333, 0.1287], ["C", 0.0, 0.3333, 0.1287], ["Si", 0.1667, 0.6667, 0.1716], ["Si", 0.3333, 0.0, 0.1716], ["Si", 0.1667, 0.1667, 0.1716], ["Si", 0.3333, 0.5, 0.1716], ["Si", 0.5, 0.8333, 0.1716], ["Si", 0.5, 0.3333, 0.1716], ["Si", 0.6667, 0.6667, 0.1716], ["Si", 0.8333, 0.0, 0.1716], ["Si", 0.6667, 0.1667, 0.1716], ["Si", 0.8333, 0.5, 0.1716], ["Si", 0.0, 0.8333, 0.1716], ["Si", 0.0, 0.3333, 0.1716], ["C", 1.0, 0.5, 0.1858], ["C", 0.1667, 0.8333, 0.1858], ["C", 0.0, 0.0, 0.1858], ["C", 0.1667, 0.3333, 0.1858], ["C", 0.3333, 0.6667, 0.1858], ["C", 0.3333, 0.1667, 0.1858], ["C", 0.5, 0.5, 0.1858], ["C", 0.6667, 0.8333, 0.1858], ["C", 0.5, 1.0, 0.1858], ["C", 0.6667, 0.3333, 0.1858], ["C", 0.8333, 0.6667, 0.1858], ["C", 0.8333, 0.1667, 0.1858], ["Si", 1.0, 0.5, 0.2288], ["Si", 0.1667, 0.8333, 0.2288], ["Si", 0.0, 0.0, 0.2288], ["Si", 0.1667, 0.3333, 0.2288], ["Si", 0.3333, 0.6667, 0.2288], ["Si", 0.3333, 0.1667, 0.2288], ["Si", 0.5, 0.5, 0.2288], ["Si", 0.6667, 0.8333, 0.2288], ["Si", 0.5, 1.0, 0.2288], ["Si", 0.6667, 0.3333, 0.2288], ["Si", 0.8333, 0.6667, 0.2288], ["Si", 0.8333, 0.1667, 0.2288], ["C", 0.1667, 0.6667, 0.2431], ["C", 0.3333, 0.0, 0.2431], ["C", 0.1667, 0.1667, 0.2431], ["C", 0.3333, 0.5, 0.2431], ["C", 0.5, 0.8333, 0.2431], ["C", 0.5, 0.3333, 0.2431], ["C", 0.6667, 0.6667, 0.2431], ["C", 0.8333, 0.0, 0.2431], ["C", 0.6667, 0.1667, 0.2431], ["C", 0.8333, 0.5, 0.2431], ["C", 0.0, 0.8333, 0.2431], ["C", 0.0, 0.3333, 0.2431], ["H", 0.1667, 0.6667, 0.2674], ["H", 0.3333, 0.0, 0.2674], ["H", 0.1667, 0.1667, 0.2674], ["H", 0.3333, 0.5, 0.2674], ["H", 0.5, 0.8333, 0.2674], ["H", 0.5, 0.3333, 0.2674], ["H", 0.6667, 0.6667, 0.2674], ["H", 0.8333, 0.0, 0.2674], ["H", 0.6667, 0.1667, 0.2674], ["H", 0.8333, 0.5, 0.2674], ["H", 0.0, 0.8333, 0.2674], ["H", 0.0, 0.3333, 0.2674], ["O", 0.1441, 0.3092, 0.9623], ["O", 0.5791, 0.7209, 0.8851], ["Zr", 0.8335, 0.2358, 0.8144], ["Zn", 0.6505, 0.6415, 0.6886], ["N", 0.7058, 0.8668, 0.8333], ["N", 0.8481, 0.356, 0.7237], ["Zr", 0.954, 0.5091, 0.7616], ["Zr", 0.4398, 0.0597, 0.8161], ["Zr", 0.2328, 0.7551, 0.8967], ["Zn", 0.3513, 0.4951, 0.6831], ["Zn", 0.1938, 0.2569, 0.8136], ["O", 0.3063, 0.6048, 0.9031], ["Zr", 0.8021, 0.466, 0.6872], ["O", 0.3323, 0.3518, 0.7158], ["O", 0.7779, 0.5226, 0.8498], ["N", 0.6359, 0.8366, 0.9574], ["O", 0.0198, 0.6136, 0.9105], ["N", 0.1604, 0.7053, 0.8529], ["O", 0.1582, 0.8206, 0.9621], ["O", 0.3613, 0.1964, 0.9614], ["O", 0.8817, 0.3446, 0.8555], ["Zr", 0.9939, 0.8146, 0.9355], ["O", 0.3329, 0.1684, 0.6589], ["O", 0.674, 0.059, 0.7834], ["Zn", 0.9659, 0.5598, 0.8647], ["Zn", 0.075, 0.1283, 0.7527], ["Zn", 0.3934, 0.2568, 0.7506], ["O", 0.7121, 0.446, 0.9073], ["O", 0.2155, 0.4881, 0.8454], ["N", 0.0054, 0.3389, 0.9104], ["O", 0.5589, 0.5508, 0.8365], ["N", 0.2373, 0.2855, 0.7724], ["O", 0.5097, 0.5082, 0.9624], ["Zr", 0.5802, 0.8391, 0.797], ["Zr", 0.6595, 0.3026, 0.8711], ["Zn", 0.032, 0.3685, 0.7068], ["O", 0.5089, 0.5064, 0.6589], ["O", 0.3421, 0.6734, 0.6604], ["N", 0.4855, 0.6532, 0.7142], ["Zr", 0.0124, 0.8371, 0.6873], ["Zr", 0.8403, 0.0308, 0.6898], ["Zn", 0.9184, 0.9682, 0.8105], ["N", 0.1533, 0.5089, 0.7381], ["O", 0.6683, 0.8499, 0.6609], ["O", 0.7482, 0.33, 0.7807], ["O", 0.8227, 0.1638, 0.9618], ["O", 0.0783, 0.1334, 0.8938], ["N", 0.8408, 0.6643, 0.663], ["Zr", 0.7605, 0.7116, 0.8611], ["Zr", 0.0584, 0.2936, 0.8679], ["O", 0.4887, 0.9933, 0.6598], ["O", 0.3837, 0.6351, 0.7892], ["Zr", 0.65, 0.4661, 0.8042], ["O", 0.1726, 0.3379, 0.6618], ["O", 0.8511, 0.8583, 0.7104], ["O", 0.6965, 0.2059, 0.909], ["O", 0.8389, 0.1653, 0.6592], ["Zr", 0.9809, 0.1411, 0.9329], ["Zr", 0.2503, 0.1072, 0.8789], ["O", 0.5184, 0.1974, 0.7219], ["Zr", 0.4936, 0.8183, 0.6918], ["O", 0.0013, 0.4891, 0.965], ["O", 0.0154, 0.4435, 0.7989], ["N", 0.1888, 0.0172, 0.7135], ["Zr", 0.4024, 0.5187, 0.8668], ["Zr", 0.2167, 0.6343, 0.8126], ["Zn", 0.1116, 0.8388, 0.8342], ["O", 0.8423, 0.6605, 0.9626], ["O", 0.9845, 0.4929, 0.6627], ["O", 0.3727, 0.0595, 0.7733], ["Zr", 0.4933, 0.6583, 0.9328], ["Zr", 0.5163, 0.345, 0.9343], ["O", 0.8404, 0.6058, 0.781], ["O", 0.49, 0.0119, 0.9649], ["O", 0.4161, 0.8549, 0.8211], ["O", 0.4734, 0.8977, 0.9016], ["Zr", 0.862, 0.4047, 0.93], ["O", 0.0071, 0.1735, 0.7147], ["N", 0.9972, 0.9885, 0.9588], ["O", 0.1778, 0.8571, 0.6601], ["O", 0.1821, 0.9174, 0.9024], ["O", 0.9309, 0.8225, 0.8348], ["O", 0.329, 0.6437, 0.9618], ["O", 0.3522, 0.8701, 0.714], ["O", 0.6389, 0.1086, 0.8456], ["Zr", 0.3771, 0.0566, 0.6902], ["O", 0.143, 0.7275, 0.7812], ["O", 0.6675, 0.765, 0.7682], ["N", 0.9774, 0.1706, 0.8258], ["O", 0.5543, 0.2777, 0.8282], ["O", 0.864, 0.773, 0.8991], ["Zn", 0.1924, 0.193, 0.6903], ["O", 0.4561, 0.2176, 0.8934], ["Zr", 0.3447, 0.4956, 0.7502], ["Zr", 0.6416, 0.9402, 0.8701], ["Zn", 0.1988, 0.6789, 0.7179], ["O", 0.6685, 0.0127, 0.7148], ["O", 0.7873, 0.0198, 0.9027], ["Zr", 0.6745, 0.1793, 0.7426], ["O", 0.6768, 0.342, 0.963], ["O", 0.2709, 0.298, 0.857], ["O", 0.6566, 0.3249, 0.6595], ["O", 0.5297, 0.4509, 0.7706], ["O", 0.4443, 0.4573, 0.9074], ["O", 0.7327, 0.5596, 0.7189], ["O", 0.0257, 0.7175, 0.7259], ["Zn", 0.1618, 0.4784, 0.9384], ["Zr", 0.8098, 0.7322, 0.7498], ["N", 0.9992, 0.9313, 0.7706], ["Zr", 0.6271, 0.0187, 0.9359], ["Zr", 0.1684, 0.9104, 0.7559], ["N", 0.2655, 0.0347, 0.8377], ["O", 0.9945, 0.9993, 0.6601]]}, "definitions": "The barrier for holes is the channel's valence edge less the insulator's, and that for electrons is the insulator's conduction edge less the channel's. By our own rule, the glass's valence edge passes over one filled level for every 20 anions, which in oxides usually puts it 0.2 to 0.7 eV under the highest, and with nitrogen can put it further. Its conduction edge passes over up to as many empty levels that are spread over fewer than ten atoms.", "run_times": ["r²SCAN and HSE06 on the channel's crystal (8 atoms): 8 s on 16 vCPUs (Intel Xeon).", "melt, quench and vibrations of the glass with PET-MAD, 6 runs (109 atoms): 2,217 to 3,262 s each on 4 vCPUs (AMD EPYC).", "r²SCAN relaxation of the glass in the DFT code, 6 runs (109 atoms): 235 to 1,387 s each on 16 vCPUs (AMD EPYC, Intel Xeon).", "levels of the glass in the DFT code, once with HSE06 and twice with dielectric-dependent PBE0, 6 runs (109 atoms): 264 to 502 s each on 16 vCPUs (AMD EPYC, Intel Xeon).", "melt and quench of the insulator on the channel with PET-MAD, 10 runs (281 atoms): 1,092 to 2,116 s each on 16 vCPUs (AMD EPYC, Intel Xeon).", "r²SCAN relaxation of the stack in the DFT code, 10 runs (377 atoms): 192 to 466 s each on 16 vCPUs (AMD EPYC, Intel Xeon)."]}